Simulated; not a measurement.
{"subject": "A step of wet etching: the Si–Ge bond of SiH₂–Ge on an edge of a ten-atom cage cut from silicon and capped with H, as on a (100) face, with Si elsewhere, attacked in water by peracetic acid, as an oxidant, with 3 further water molecules", "context": "The cluster is a free molecule that stands for one site of SiGe, with no lattice to hold it. The etchant is met in mixtures of HF, H₂O₂ and acetic acid. Clusters and etchants are crossed systematically, so this needn't be a workable etch, and one step's rate isn't a film's etch rate.", "cluster_smiles": "[SiH2]1[SiH]2[SiH2][SiH]3[SiH2][SiH]1[SiH2][GeH:2]([SiH2]2)[SiH2:1]3", "etchant_smiles": "[OH:3][O:4]C(C)=O", "numbered_atoms": "1 is the centre, 2 leaves it, and 3 or an atom like it attacks, and parts from 4. Protons on N, O, S and halogens are free to move, so the names are of the starting forms.", "total_charge": 0, "method": {"search": "A learned potential (OrbMol-v2), with a correction for the solvent that we fitted to DFT, searched at random for the complexes, intermediates and saddles, with protons passing directly or by way of the other molecules. It kept only paths on which the named etchant breaks the named bond, though a water may bind the centre too, and which leave the cluster's other bonds whole. So an attack by another of the molecules, on another bond or on a capping group may be faster. Most of that search ran on a quicker network that we taught to copy the potential, which then refined the lowest. All structures are closed shells, so no path by way of radicals, or of the solid's own electrons and holes, was searched.", "structures_and_vibrations": "B3LYP-D4 in PySCF, in a C-PCM continuum of water with SMD's radii (but at least 2 Å for metals), then converged the lowest candidates, followed each saddle downhill to both its ends by relaxations in short steps, and gave the vibrations, by differences of its forces. Its basis is def2-SVP on H to F, and def2-TZVP on heavier atoms without the main groups' f functions, with diffuse functions on N, chalcogens and halogens. Every structure, vibration and energy here is from DFT or beyond. ", "energies": "Final energies are single points by PySCF, in the def2-TZVPD basis with density fitting, in SMD's continuum of water at 25 °C, with SMD18's radii for Br and I and at least 2 Å for each metal. Elements past Kr have def2's scalar-relativistic core potentials, and there is no other relativity, no spin–orbit coupling and no counterpoise correction. The second continuum is C-PCM, with 1.2 times the van der Waals radii (1.32 Å for H, and at least 2.4 Å for metals) and no surface tensions. The values in a vacuum are on the same structures. There most ions with two or more negative charges don't bind their last electrons, which only the basis holds in.", "charges_and_bond_orders": "Charges, Wiberg's bond orders (both in intrinsic atomic orbitals) and frontier levels are ωB97M-V's in SMD. Atoms are numbered by their lines in that point's own structure, and angles are in degrees.", "free_energies": "A free energy adds to each method's energy the zero-point and thermal terms of a rigid rotor and harmonic oscillator, with Grimme's free-rotor entropy for soft modes, at 1 mol/L. Each state is the lowest arrangement that was found for it, with no symmetry number or entropy of conformers, so values are for one bond. Changes of conformer and of hydrogen bonds, the moves of protons away from an intermediate's centre or within the reactants' and products' complexes, and a metal's uptake of water are all taken to be fast.", "barriers_and_rates": "The barrier is the largest rise in free energy along the path, from the separate reactants, their complex, or any intermediate that is reached before that rise's top. B3LYP-D4, with estimated thermal terms, judges which minima off the path are so reached. But where such a minimum seemed deep enough to raise the barrier, and its way in lay within about 30 kJ/mol of that top, ωB97M-V at 25 °C settles it for all methods. Every method's barrier is along the path that is lowest by ωB97M-V, which needn't be its own lowest. Rates are Eyring's, with no tunnelling or recrossing. The continuum is that of pure water at 25 °C at every temperature, which is a rough stand-in for a hot or concentrated bath, and its own entropy is counted in the energy. Bringing molecules together costs a gas's entropy here, so a barrier from the separate reactants probably grows too fast with temperature, by roughly 15 kJ/mol in 100 K, and these rates give no reliable activation energy."}, "known_errors": "These calculations missed their check against measurements, in every method. On 31 measured rates of molecules in water, ωB97M-V's barriers are 13 kJ/mol (17%) off on average, which is over a hundredfold in rate. It orders 49 of 53 clearly different pairs of molecules' rates rightly, but its differences are about as far off as the measured ones are large. Against 19 etch rates of Si, Ge and their compounds, each taken as one site's barrier, it's 27 kJ/mol (30%) off, and orders only 16 of 21 clear pairs rightly, so it doesn't predict selectivities. Its 22 activation energies are 30 kJ/mol (51%) too low on average. No molecule tested an oxidation, fluoride's attack on Si, or any bond of Si or Ge but Si–O, and nothing tested HfO₂, ZrO₂, a low-k film or any III–V compound but AlN. For bonds of Ge, ωB97M-V rightly makes SiGe slower than Si in TMAH, but with a barrier 40 kJ/mol (46%) too high. That of Ge in H₂O₂ is 57 (83%) too high, which wrongly makes it slower than Si there, though it really etches far faster. In our oxidations by peroxides, ωB97M-V is on average 14 kJ/mol (about 12% of the barrier) above CCSD(T) at 100 highest saddles whose O–O is over 1.7 Å, by up to 49, but on average level with it at 292 shorter ones. So a barrier with a long O–O is probably too high, and its choice between two mechanisms with unlike O–O lengths is unreliable. The products' complex is the lowest oxidised form that was found, which may lie further steps beyond the last saddle. In our own tests, three new searches in place of the one, with an earlier and less thorough way of following them up, moved 102 barriers by 4 kJ/mol (6%) on average, 13 of them by over 10, and by at most 26. Converging and vibrating the structures again in a triple-zeta basis on every atom moved 21 smaller cases' barriers by 1.2 kJ/mol (1.4%) on average, and by at most 4. The forces leave out the grid's response. Adding it, on a finer grid, moved 34 structures' free energies by 0.3 kJ/mol on average (0.4% of a typical barrier), and by at most 3.", "separate_reactants": {"about": "The zero of every level is the cluster alone at 1 mol/L, and the etchant together with its waters at 1 mol/L, each in the continuum.", "cluster": {"centre": "Si10", "centre's_charge": 0.28, "centre's_neighbours": [{"atoms": "Si10–Ge8", "group": "GeH(Si)(Si), which leaves", "length_ang": 2.395, "bond_order": 0.99, "charge": -0.1}, {"atoms": "Si10–Si4", "group": "SiH(Si)(Si)", "length_ang": 2.346, "bond_order": 0.99, "charge": 0.03, "angle_from_the_leaving_atom": 109}, {"atoms": "Si10–H25", "group": "H", "length_ang": 1.489, "bond_order": 0.96, "charge": -0.11, "angle_from_the_leaving_atom": 110}, {"atoms": "Si10–H26", "group": "H", "length_ang": 1.489, "bond_order": 0.96, "charge": -0.11, "angle_from_the_leaving_atom": 110}], "highest_filled_eV": -9.39, "lowest_empty_eV": 0.417}, "etchant_with_its_waters": {"molecules": "C₂H₄O₃ + 3 H₂O", "highest_filled_eV": -11.032}}, "mechanism": "oxidation in one step", "lowest_path_found": [{"point": "the reactants' complex", "molecules": "GeSi₉H₁₆ + C₂H₄O₃ + 3 H₂O", "free_energy_at_25_C_kJ_per_mol": {"ωB97M-V": 22.1, "PBE0-D3(BJ)": 21.7, "r²SCAN-D4": 24.7, "LC-ωPBE-D3(BJ)": 20.1, "ωB97M-V in C-PCM": 33.9}, "energy_without_thermal_terms_by_ωB97M-V_kJ_per_mol": -33.3, "centre": "Si10", "centre's_charge": 0.27, "centre's_neighbours": [{"atoms": "Si10–Ge8", "group": "GeH(Si)(Si), which leaves", "length_ang": 2.393, "bond_order": 0.99, "charge": -0.1}, {"atoms": "Si10–Si4", "group": "SiH(Si)(Si)", "length_ang": 2.347, "bond_order": 0.99, "charge": 0.04, "angle_from_the_leaving_atom": 109}, {"atoms": "Si10–H33", "group": "H", "length_ang": 1.487, "bond_order": 0.96, "charge": -0.1, "angle_from_the_leaving_atom": 110}, {"atoms": "Si10–H34", "group": "H", "length_ang": 1.488, "bond_order": 0.96, "charge": -0.1, "angle_from_the_leaving_atom": 110}]}, {"point": "saddle 1", "what": "Between the two ends of its descents, Ge8–O11 forms, Si10–O11 forms, Si10–Ge8 breaks, O11–O12 breaks and H40 moves from O11 to O16.", "unstable_mode_per_cm": "490i", "that_mode_mostly_changes": ["O11–O12", "Ge8–O11"], "free_energy_at_25_C_kJ_per_mol": {"ωB97M-V": 116.5, "PBE0-D3(BJ)": 102.0, "r²SCAN-D4": 73.9, "LC-ωPBE-D3(BJ)": 137.6, "ωB97M-V in C-PCM": 134.2}, "energy_without_thermal_terms_by_ωB97M-V_kJ_per_mol": 67.6, "centre": "Si10", "centre's_charge": 0.59, "centre's_neighbours": [{"atoms": "Si10–Ge8", "group": "GeH(Si)(Si), which leaves", "length_ang": 2.521, "bond_order": 0.72, "charge": -0.12}, {"atoms": "Si10–Si4", "group": "SiH(Si)(Si)", "length_ang": 2.444, "bond_order": 0.81, "charge": -0.06, "angle_from_the_leaving_atom": 97}, {"atoms": "Si10–O11", "group": "O(O)", "length_ang": 1.822, "bond_order": 0.44, "charge": -0.53, "hydrogen_bonds_accepted": 1, "angle_from_the_leaving_atom": 71}, {"atoms": "Si10–H33", "group": "H", "length_ang": 1.492, "bond_order": 0.91, "charge": -0.16, "angle_from_the_leaving_atom": 119}, {"atoms": "Si10–H34", "group": "H", "length_ang": 1.5, "bond_order": 0.89, "charge": -0.18, "angle_from_the_leaving_atom": 127}], "other_changing_bonds": [{"atoms": "Ge8–O11", "length_ang": 2.598, "bond_order": 0.15}, {"atoms": "O11–O12", "length_ang": 1.63, "bond_order": 0.76}, {"atoms": "O11–H40", "length_ang": 1.562, "bond_order": 0.16}, {"atoms": "O16–H40", "length_ang": 1.024, "bond_order": 0.66}], "other_imaginary_modes_counted_as_real_per_cm": ["119i"]}, {"point": "the products' complex", "molecules": "GeSi₉H₁₆O + C₂H₄O₂ + 3 H₂O", "free_energy_at_25_C_kJ_per_mol": {"ωB97M-V": -380.3, "PBE0-D3(BJ)": -362.7, "r²SCAN-D4": -365.7, "LC-ωPBE-D3(BJ)": -376.1, "ωB97M-V in C-PCM": -369.6}, "energy_without_thermal_terms_by_ωB97M-V_kJ_per_mol": -441.3, "centre": "Si10", "centre's_charge": 0.87, "centre's_neighbours": [{"atoms": "Si10–Ge8", "group": "GeH(O)(Si)(Si), which leaves", "length_ang": 3.257, "bond_order": 0, "charge": 0.49}, {"atoms": "Si10–Si4", "group": "SiH(Si)(Si)", "length_ang": 2.354, "bond_order": 0.94, "charge": -0.03}, {"atoms": "Si10–O11", "group": "O(Ge)", "length_ang": 1.649, "bond_order": 0.76, "charge": -0.95, "hydrogen_bonds_accepted": 1}, {"atoms": "Si10–H33", "group": "H", "length_ang": 1.49, "bond_order": 0.9, "charge": -0.17}, {"atoms": "Si10–H34", "group": "H", "length_ang": 1.486, "bond_order": 0.92, "charge": -0.14}]}], "barrier": {"at_25_C_kJ_per_mol": {"ωB97M-V": 116.5, "PBE0-D3(BJ)": 102.0, "r²SCAN-D4": 73.9, "LC-ωPBE-D3(BJ)": 137.6, "ωB97M-V in C-PCM": 134.2}, "range_over_the_methods_kJ_per_mol": 63.7, "that_range_as_percent_of_ωB97M-V's_barrier": 55, "by_ωB97M-V_it_runs": "from the separate reactants to saddle 1", "its_parts_by_ωB97M-V_kJ_per_mol": {"energy_in_a_vacuum": 136.3, "the_continuum": -68.6, "zero_point_energy": -2.7, "thermal_enthalpy": 3.7, "minus_T_times_entropy": 47.8}, "the_same_rise_by_the_structures'_B3LYP-D4_kJ_per_mol": 108.1}, "rates": [{"celsius": 25, "barrier_by_ωB97M-V_kJ_per_mol": 116.5, "log10_of_the_rate_per_second_with_1_mol_per_L_of_etchant": {"ωB97M-V": -7.6, "PBE0-D3(BJ)": -5.1, "r²SCAN-D4": -0.2, "LC-ωPBE-D3(BJ)": -11.3, "ωB97M-V in C-PCM": -10.7}, "log10_of_the_dilute_rate_constant_from_the_separate_reactants_by_ωB97M-V_L_per_mol_s": -7.6}, {"celsius": 80, "barrier_by_ωB97M-V_kJ_per_mol": 126.2, "log10_of_the_rate_per_second_with_1_mol_per_L_of_etchant": {"ωB97M-V": -5.8, "PBE0-D3(BJ)": -3.7, "r²SCAN-D4": 0.5, "LC-ωPBE-D3(BJ)": -8.9, "ωB97M-V in C-PCM": -8.4}}], "another_path": {"mechanism": "oxidation in several steps", "points": ["the reactants' complex", {"point": "saddle 2", "what": "Between the two ends of its descents, Si10–O11 forms, H42 moves from O18 to O17 and H44 moves from O11 to O18.", "unstable_mode_per_cm": "507i", "that_mode_mostly_changes": ["O18–H42", "O17–H42"], "free_energy_at_25_C_kJ_per_mol": {"ωB97M-V": 81.9, "PBE0-D3(BJ)": 76.2, "r²SCAN-D4": 67.6, "LC-ωPBE-D3(BJ)": 87.8, "ωB97M-V in C-PCM": 92.0}, "energy_without_thermal_terms_by_ωB97M-V_kJ_per_mol": 30.1, "note": "By ωB97M-V, with the thermal terms, it lies under a neighbouring minimum, and so is no barrier from that side.", "centre": "Si10", "centre's_charge": 0.53, "centre's_neighbours": [{"atoms": "Si10–Ge8", "group": "GeH(Si)(Si), which leaves", "length_ang": 2.534, "bond_order": 0.74, "charge": -0.22}, {"atoms": "Si10–Si4", "group": "SiH(Si)(Si)", "length_ang": 2.35, "bond_order": 0.96, "charge": 0.01, "angle_from_the_leaving_atom": 97}, {"atoms": "Si10–O11", "group": "O(O)", "length_ang": 1.977, "bond_order": 0.32, "charge": -0.5, "hydrogen_bonds_accepted": 1, "angle_from_the_leaving_atom": 168}, {"atoms": "Si10–H33", "group": "H", "length_ang": 1.493, "bond_order": 0.89, "charge": -0.15, "angle_from_the_leaving_atom": 90}, {"atoms": "Si10–H34", "group": "H", "length_ang": 1.488, "bond_order": 0.91, "charge": -0.15, "angle_from_the_leaving_atom": 93}], "other_changing_bonds": [{"atoms": "O11–H44", "length_ang": 1.552, "bond_order": 0.17}, {"atoms": "O17–H42", "length_ang": 1.187, "bond_order": 0.44}, {"atoms": "O18–H42", "length_ang": 1.231, "bond_order": 0.4}, {"atoms": "O18–H44", "length_ang": 1.022, "bond_order": 0.66}]}, {"point": "intermediate 1", "what": "an adduct", "molecules": "GeSi₉C₂H₁₉O₃⁻ + H₃O⁺ + 2 H₂O", "free_energy_at_25_C_kJ_per_mol": {"ωB97M-V": 85.0, "PBE0-D3(BJ)": 80.5, "r²SCAN-D4": 72.2, "LC-ωPBE-D3(BJ)": 92.8, "ωB97M-V in C-PCM": 96.2}, "energy_without_thermal_terms_by_ωB97M-V_kJ_per_mol": 27.8, "centre": "Si10", "centre's_charge": 0.55, "centre's_neighbours": [{"atoms": "Si10–Ge8", "group": "GeH(Si)(Si), which leaves", "length_ang": 2.548, "bond_order": 0.72, "charge": -0.23}, {"atoms": "Si10–Si4", "group": "SiH(Si)(Si)", "length_ang": 2.351, "bond_order": 0.95, "charge": 0.0, "angle_from_the_leaving_atom": 96}, {"atoms": "Si10–O11", "group": "O(O)", "length_ang": 1.943, "bond_order": 0.34, "charge": -0.51, "hydrogen_bonds_accepted": 1, "angle_from_the_leaving_atom": 168}, {"atoms": "Si10–H33", "group": "H", "length_ang": 1.494, "bond_order": 0.89, "charge": -0.15, "angle_from_the_leaving_atom": 89}, {"atoms": "Si10–H34", "group": "H", "length_ang": 1.489, "bond_order": 0.91, "charge": -0.15, "angle_from_the_leaving_atom": 92}]}, {"point": "saddle 3", "what": "Between the two ends of its descents, Ge8–O11 forms, Si10–Ge8 breaks, O11–O12 breaks, H35 moves from O16 to O15 and H39 moves from O17 to O16.", "unstable_mode_per_cm": "476i", "that_mode_mostly_changes": ["O11–O12", "Ge8–O11"], "free_energy_at_25_C_kJ_per_mol": {"ωB97M-V": 117.8, "PBE0-D3(BJ)": 101.9, "r²SCAN-D4": 72.3, "LC-ωPBE-D3(BJ)": 139.3, "ωB97M-V in C-PCM": 133.1}, "energy_without_thermal_terms_by_ωB97M-V_kJ_per_mol": 64.9, "centre": "Si10", "centre's_charge": 0.6, "centre's_neighbours": [{"atoms": "Si10–Ge8", "group": "GeH(Si)(Si), which leaves", "length_ang": 2.507, "bond_order": 0.73, "charge": -0.12}, {"atoms": "Si10–Si4", "group": "SiH(Si)(Si)", "length_ang": 2.458, "bond_order": 0.79, "charge": -0.07, "angle_from_the_leaving_atom": 96}, {"atoms": "Si10–O11", "group": "O(O)", "length_ang": 1.815, "bond_order": 0.45, "charge": -0.54, "hydrogen_bonds_accepted": 1, "angle_from_the_leaving_atom": 72}, {"atoms": "Si10–H33", "group": "H", "length_ang": 1.499, "bond_order": 0.89, "charge": -0.17, "angle_from_the_leaving_atom": 126}, {"atoms": "Si10–H34", "group": "H", "length_ang": 1.494, "bond_order": 0.91, "charge": -0.16, "angle_from_the_leaving_atom": 120}], "other_changing_bonds": [{"atoms": "Ge8–O11", "length_ang": 2.612, "bond_order": 0.15}, {"atoms": "O11–O12", "length_ang": 1.621, "bond_order": 0.77}, {"atoms": "O16–H39", "length_ang": 1.454, "bond_order": 0.23}, {"atoms": "O17–H39", "length_ang": 1.056, "bond_order": 0.6}]}, "the products' complex"], "barrier_at_25_C_kJ_per_mol": {"ωB97M-V": 117.8, "PBE0-D3(BJ)": 101.9, "r²SCAN-D4": 72.3, "LC-ωPBE-D3(BJ)": 139.3, "ωB97M-V in C-PCM": 133.1}}, "net_reaction": {"about": "That bond's reaction with the neutral reagent, between separate molecules in the continuum with no explicit water, each at 1 mol/L but for water, which is pure. The path's own products may differ from these, as by taking up water. Against eight measured equilibria, ωB97M-V's net reactions are 28 kJ/mol (109%) too favourable for the four in which HF replaces a borate's OH, and 6 (47%) off on average for the rest.", "smiles": "CC(=O)OO + [SiH2]1[SiH]2[SiH2][SiH]3[SiH2][SiH]1[SiH2][GeH]([SiH2]2)[SiH2]3 >> CC(=O)O + [O]1[SiH2][SiH]2[SiH2][SiH]3[SiH2][SiH]([SiH2]2)[SiH2][GeH]1[SiH2]3", "free_energy_at_25_C_kJ_per_mol": {"ωB97M-V": -397.7, "PBE0-D3(BJ)": -374.7, "r²SCAN-D4": -380.3, "LC-ωPBE-D3(BJ)": -390.3, "ωB97M-V in C-PCM": -394.5}, "energy_without_thermal_terms_by_ωB97M-V_kJ_per_mol": -402.7}, "starts_in_the_search": 7371, "doubts": ["Some of these results are doubtful; see the notes after them."], "series": ["MH₂–M′ in a ten-atom cage, as on a (100) face, in which what changes is the elements", "SiH₂–Ge on an edge of a ten-atom cage cut from silicon and capped with H, as on a (100) face, with Si elsewhere with each etchant"], "structures_ang": {"the separate cluster": ["Si -2.567 -0.672 -0.520", "Si -1.834 0.407 1.433", "Si -0.253 -0.946 2.520", "Si 1.576 -1.367 1.109", "Si 0.819 -2.434 -0.840", "Si -0.755 -1.093 -1.952", "Si 0.247 0.939 -2.561", "Ge 1.016 2.061 -0.590", "Si -0.846 2.457 0.862", "Si 2.602 0.664 0.536", "H -3.572 0.178 -1.217", "H -3.229 -1.958 -0.161", "H -2.997 0.637 2.340", "H -0.886 -2.236 2.913", "H 0.215 -0.272 3.763", "H 2.552 -2.250 1.812", "H 0.198 -3.741 -0.484", "H 1.972 -2.709 -1.743", "H -1.241 -1.806 -3.170", "H -0.735 1.797 -3.280", "H 1.393 0.687 -3.479", "H 1.679 3.405 -0.975", "H -0.386 3.161 2.092", "H -1.841 3.330 0.180", "H 3.097 1.349 1.763", "H 3.772 0.412 -0.350"], "the reactants' complex": ["Si 1.871 4.264 -0.814", "Si 1.176 2.760 -2.477", "Si 2.821 1.111 -2.776", "Si 3.203 -0.041 -0.766", "Si 3.889 1.488 0.879", "Si 2.245 3.132 1.209", "Si 0.253 2.111 1.911", "Ge -0.472 0.550 0.245", "Si -0.821 1.723 -1.813", "Si 1.234 -1.101 -0.057", "O -3.788 -2.891 1.241", "O -3.172 -2.059 2.227", "C -1.870 -2.351 2.432", "C -1.305 -1.506 3.531", "O -1.264 -3.202 1.813", "O -1.484 -4.249 -0.766", "O -2.152 -2.158 -2.383", "O -4.084 -1.229 -0.746", "H 0.831 5.313 -0.619", "H 3.125 4.942 -1.247", "H 0.968 3.495 -3.759", "H 4.089 1.745 -3.236", "H 2.385 0.154 -3.832", "H 4.279 -1.054 -0.975", "H 4.144 0.768 2.159", "H 5.165 2.136 0.463", "H 2.712 4.102 2.242", "H -0.799 3.144 2.127", "H 0.474 1.409 3.204", "H -1.795 -0.107 0.688", "H -1.260 0.765 -2.866", "H -1.899 2.736 -1.642", "H 1.489 -1.810 1.225", "H 0.804 -2.106 -1.066", "H -3.925 -2.236 0.474", "H -1.169 -2.146 4.417", "H -1.963 -0.666 3.785", "H -0.319 -1.139 3.215", "H -1.481 -3.895 0.150", "H -0.583 -4.575 -0.908", "H -1.831 -2.912 -1.826", "H -1.396 -1.556 -2.459", "H -4.934 -1.347 -1.198", "H -3.391 -1.510 -1.403"], "saddle 1": ["Si 2.743 2.744 -2.752", "Si 0.422 3.054 -2.925", "Si -0.357 4.084 -0.973", "Si 0.012 2.615 0.817", "Si 2.340 2.470 1.075", "Si 3.269 1.488 -0.840", "Si 2.291 -0.626 -1.061", "Ge -0.099 -0.479 -1.225", "Si -0.660 0.980 -3.053", "Si -1.150 0.466 0.863", "O -1.708 -1.257 0.661", "O -2.788 -1.751 1.778", "C -3.994 -1.911 1.258", "C -4.997 -2.321 2.312", "O -4.282 -1.736 0.083", "O -0.006 -3.021 1.475", "O 1.239 -4.221 -0.440", "O 1.612 -1.599 2.895", "H 3.262 2.049 -3.965", "H 3.412 4.075 -2.686", "H 0.118 3.863 -4.143", "H -1.815 4.366 -1.131", "H 0.319 5.402 -0.786", "H -0.481 3.329 2.045", "H 2.977 3.797 1.321", "H 2.679 1.607 2.246", "H 4.752 1.359 -0.724", "H 2.797 -1.301 -2.292", "H 2.676 -1.486 0.093", "H -0.538 -1.881 -1.731", "H -2.135 1.194 -3.084", "H -0.294 0.282 -4.320", "H -2.519 1.056 0.788", "H -0.699 0.253 2.278", "H 0.668 -2.486 2.029", "H -5.632 -3.120 1.904", "H -5.634 -1.448 2.526", "H -4.516 -2.651 3.242", "H 0.492 -3.482 0.711", "H -0.671 -2.344 1.091", "H 2.200 -4.095 -0.375", "H 1.109 -5.182 -0.400", "H 1.171 -0.742 3.022", "H 2.416 -1.389 2.391"], "the products' complex": ["Si -1.898 -2.766 -2.391", "Si -2.273 -0.690 -1.360", "Si -3.045 -0.942 0.847", "Si -1.796 -2.465 2.131", "Si -1.488 -4.476 0.965", "Si -0.441 -4.078 -1.096", "Si 1.632 -3.003 -0.843", "Ge 1.424 -0.681 -0.238", "Si -0.271 0.527 -1.429", "Si 0.307 -1.567 2.690", "O 0.860 -0.547 1.519", "O 2.578 3.219 0.283", "C 2.485 3.285 -0.942", "C 3.479 2.667 -1.881", "O 1.482 3.887 -1.551", "O -0.407 4.921 -0.094", "O 0.909 2.121 2.255", "O -1.506 3.174 1.670", "H -3.185 -3.498 -2.547", "H -1.328 -2.543 -3.749", "H -3.310 0.061 -2.128", "H -4.456 -1.418 0.790", "H -3.048 0.392 1.512", "H -2.539 -2.747 3.395", "H -2.797 -5.138 0.705", "H -0.662 -5.402 1.789", "H -0.200 -5.379 -1.785", "H 2.344 -2.999 -2.150", "H 2.485 -3.701 0.156", "H 2.796 0.021 -0.203", "H -0.436 1.860 -0.802", "H 0.175 0.701 -2.837", "H 1.281 -2.673 2.912", "H 0.207 -0.773 3.942", "H 0.911 1.166 2.018", "H 4.379 2.353 -1.339", "H 3.736 3.371 -2.687", "H 3.010 1.785 -2.347", "H 1.468 2.545 1.572", "H -0.109 5.665 0.451", "H -0.844 4.291 0.539", "H 0.792 4.265 -0.903", "H -2.046 2.491 1.244", "H -0.658 2.717 1.918"], "saddle 2": ["Si 4.548 1.594 -1.291", "Si 2.809 0.821 -2.667", "Si 0.789 1.698 -1.861", "Si 0.368 1.075 0.365", "Si 2.195 1.704 1.702", "Si 4.236 0.859 0.916", "Si 4.073 -1.477 0.966", "Ge 2.106 -2.088 -0.269", "Si 2.683 -1.516 -2.530", "Si -0.150 -1.214 0.487", "O -2.053 -0.834 0.860", "O -2.273 -0.203 2.132", "C -3.078 0.864 2.061", "C -3.228 1.519 3.401", "O -3.604 1.252 1.032", "O -3.380 0.693 -1.659", "O -4.592 -1.584 -1.802", "O -3.976 -2.463 0.362", "H 5.856 1.097 -1.808", "H 4.600 3.084 -1.326", "H 3.038 1.299 -4.064", "H -0.342 1.228 -2.716", "H 0.812 3.187 -1.956", "H -0.772 1.926 0.816", "H 2.249 3.195 1.743", "H 1.970 1.243 3.103", "H 5.350 1.372 1.769", "H 5.330 -2.083 0.435", "H 3.969 -1.906 2.393", "H 2.126 -3.656 -0.266", "H 1.632 -1.980 -3.484", "H 3.970 -2.108 -3.002", "H -0.811 -1.897 -0.665", "H -0.041 -1.885 1.811", "H -4.130 -0.672 -1.811", "H -2.673 2.470 3.374", "H -2.835 0.893 4.212", "H -4.290 1.747 3.571", "H -5.549 -1.419 -1.851", "H -3.321 0.834 -0.684", "H -2.463 0.624 -1.968", "H -4.325 -2.061 -0.748", "H -3.632 -3.369 0.295", "H -3.189 -1.865 0.621"], "intermediate 1": ["Si 4.541 1.600 -1.297", "Si 2.800 0.825 -2.669", "Si 0.780 1.698 -1.857", "Si 0.364 1.082 0.372", "Si 2.196 1.705 1.704", "Si 4.235 0.860 0.910", "Si 4.069 -1.476 0.954", "Ge 2.089 -2.076 -0.267", "Si 2.671 -1.511 -2.530", "Si -0.177 -1.203 0.506", "O -2.049 -0.841 0.880", "O -2.257 -0.192 2.146", "C -3.068 0.868 2.068", "C -3.215 1.538 3.401", "O -3.603 1.242 1.037", "O -3.365 0.649 -1.615", "O -4.527 -1.559 -1.847", "O -4.018 -2.528 0.386", "H 5.848 1.106 -1.817", "H 4.590 3.090 -1.330", "H 3.024 1.305 -4.066", "H -0.353 1.223 -2.707", "H 0.796 3.187 -1.957", "H -0.769 1.946 0.822", "H 2.252 3.196 1.749", "H 1.977 1.240 3.105", "H 5.352 1.373 1.761", "H 5.324 -2.080 0.415", "H 3.976 -1.906 2.381", "H 2.111 -3.645 -0.267", "H 1.619 -1.972 -3.485", "H 3.956 -2.105 -3.005", "H -0.822 -1.897 -0.649", "H -0.032 -1.875 1.826", "H -4.044 -0.620 -1.792", "H -2.668 2.494 3.358", "H -2.811 0.926 4.217", "H -4.278 1.759 3.574", "H -5.483 -1.400 -1.943", "H -3.316 0.800 -0.638", "H -2.446 0.588 -1.922", "H -4.356 -2.033 -0.908", "H -3.671 -3.433 0.345", "H -3.244 -1.947 0.649"], "saddle 3": ["Si 3.552 2.690 -2.077", "Si 1.327 3.103 -2.702", "Si 0.232 4.310 -1.021", "Si 0.193 2.983 0.915", "Si 2.436 2.849 1.594", "Si 3.641 1.614 0.008", "Si 2.591 -0.471 -0.172", "Ge 0.305 -0.250 -0.871", "Si 0.181 1.069 -2.876", "Si -1.036 0.853 0.938", "O -1.628 -0.855 0.778", "O -2.848 -1.176 1.796", "C -3.654 -2.111 1.350", "C -4.818 -2.347 2.282", "O -3.511 -2.733 0.300", "O -1.641 -3.938 -1.246", "O 0.426 -4.243 0.142", "O -0.005 -2.652 2.009", "H 4.224 1.853 -3.112", "H 4.294 3.981 -2.005", "H 1.303 3.819 -4.013", "H -1.151 4.616 -1.490", "H 0.912 5.621 -0.806", "H -0.485 3.820 1.965", "H 3.070 4.190 1.767", "H 2.550 2.151 2.909", "H 5.069 1.440 0.413", "H 3.312 -1.336 -1.150", "H 2.634 -1.173 1.144", "H -0.085 -1.668 -1.362", "H -1.250 1.329 -3.207", "H 0.742 0.249 -3.988", "H -0.791 0.737 2.411", "H -2.348 1.492 0.618", "H -2.272 -3.416 -0.691", "H -5.741 -2.071 1.747", "H -4.739 -1.761 3.206", "H -4.865 -3.421 2.515", "H -0.421 -4.122 -0.476", "H -1.434 -3.365 -2.002", "H 1.204 -3.950 -0.366", "H 0.300 -3.566 0.952", "H 0.801 -2.189 2.291", "H -0.574 -1.957 1.582"]}, "notes_on_the_results": {"doubts": ["For saddle 1: a further imaginary mode of 119i cm⁻¹ remained, though it was pushed along that mode and relaxed again."]}, "run_times": ["search by a learned potential (OrbMol-v2) plus a model of solvation (44 atoms): 1,109 s on 32 vCPUs (AMD EPYC).", "convergence of saddles, with the descents to their ends, by B3LYP-D4 in C-PCM water, in PySCF, 4 runs (44 atoms): 2,843 to 5,464 s each on 32 vCPUs (AMD EPYC, Intel Xeon).", "relaxation of the lowest candidates by B3LYP-D4 in C-PCM water, in PySCF, 3 runs (44 atoms): 1,722 to 2,482 s each on 32 vCPUs (AMD EPYC).", "vibrations by B3LYP-D4 in C-PCM water, in PySCF, 20 runs (26 to 44 atoms): 973 to 3,445 s each on 32 vCPUs (AMD EPYC, Intel Xeon).", "search by a learned potential (OrbMol-v2) plus a model of solvation, 3 runs (18 to 27 atoms): 35 to 634 s each on 16 vCPUs (AMD EPYC).", "relaxation of the lowest candidates by B3LYP-D4 in C-PCM water, in PySCF, 2 runs (26 to 27 atoms): 82 to 93 s each on 16 vCPUs (AMD EPYC).", "relaxation of the lowest candidates by B3LYP-D4 in C-PCM water, in PySCF, 3 runs (8 to 18 atoms): 30 to 246 s each on 4 vCPUs (AMD EPYC).", "vibrations by B3LYP-D4 in C-PCM water, in PySCF (18 atoms): 214 s on 16 vCPUs (AMD EPYC).", "search by a learned potential (OrbMol-v2) plus a model of solvation, 2 runs (8 to 9 atoms): 22 to 279 s each on 4 vCPUs (AMD EPYC).", "vibrations by B3LYP-D4 in C-PCM water, in PySCF, 2 runs (8 to 9 atoms): 50 to 58 s each on 4 vCPUs (AMD EPYC).", "def2-TZVPD single points in PySCF, in four functionals in SMD water, and in ωB97M-V also in C-PCM and a vacuum, 6 runs (44 atoms): 1,076 to 2,123 s each on 16 vCPUs (AMD EPYC, Intel Xeon).", "def2-TZVPD single points in PySCF, in four functionals in SMD water, and in ωB97M-V also in C-PCM and a vacuum, 2 runs (26 to 27 atoms): 538 to 585 s each on 8 vCPUs (AMD EPYC).", "def2-TZVPD single points in PySCF, in four functionals in SMD water, and in ωB97M-V also in C-PCM and a vacuum, 3 runs (8 to 18 atoms): 44 to 325 s each on 4 vCPUs (AMD EPYC)."]}